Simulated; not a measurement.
{"fragment": "I", "formula": "I", "covered_by": "CH2CHCH2*, 6 in the cell, or 5.2 a nm²", "face": "NiSi₂(111)", "about": "Part of a network of reactions for the thermal atomic layer deposition of NiSi2 on itself. The slab was cut from the crystal at rev-vdW-DF2's lattice (a = 5.437 Å), and is 10.9 Å thick, with its lowest 50% of atoms held and Si outermost. In rev-vdW-DF2 it had the lowest surface energy of 18 endings of 9 low-index faces that aren't polar, each in its smallest cell, at chemical potentials midway between those of the film's equilibria with its two neighbouring solids. In rev-vdW-DF2's tests of this slab with Cl, CO and an adatom, a finer k-mesh than the energies' moved an energy of adsorption by up to 0.02 eV (2.5%), a wider cell (where the site was the same) by 0.009 eV (1.1%), and more held layers by 0.01 eV (1.2%), where the percentages are of those energies' mean size.", "method": "Plane-wave PAW DFT in our DFT code. rev-vdW-DF2 made the structures and vibrations, from starts that learned potentials proposed, and r²SCAN+rVV10, optB88-vdW and RPBE are single points on those structures. optB88-vdW is close kin to rev-vdW-DF2, so their agreement shows little. RPBE has no dispersion, so it binds large fragments too weakly, to the slab and to each other. A star marks what is adsorbed. Energies are electronic, with no zero-point energy unless they say so. PET-MAD ran with D3 dispersion. The slab is Ni36Si72, with its lowest 54 atoms held, in a cell of 1.15 nm² by 30 Å, with a dipole correction. Its k-mesh is 2×2 shifted for structures and 3×3 shifted for energies, which are extrapolated from a Gaussian smearing of 0.2 eV. Each energy had a search for lower electronic states. rev-vdW-DF2's also tested for a magnet, and the other methods have spin only where it found one. In a bond or a structure the slab's atoms are marked (s) and the layer's (l), and z is from the slab's highest atom under the layer alone. Atoms count as bonded within 1.22 times the sum of their covalent radii plus 0.1 Å, and hollows of different stacking aren't told apart. Wavenumbers are with the slab held still, so by the reduced mass the stretch of a bond to one of its atoms is too low, by up to about half where that atom is much the lighter. The layer is held still too, so the stretch of a heavy atom's bond to one of its light atoms can be several times too low. The layer's copies are spectators, and whatever the equation names is added to them. Every structure has that same count, which stay whole on the slab but are arranged anew, and its energy is taken against the layer alone, as its own search arranged it, which needn't be the lowest way. What is added can squeeze the spectators into the rest of a small cell, which can cost more than on a wide face at this coverage. Only a metal atom that is added, bare or in a complex, may bond to spectators, and not if one of its ligands is their like. Any other bond to one counts as another species, and so as another step. Whether such a layer would form, or last at a process's temperature, isn't tested here.", "the_layer_alone_in_rev-vdW-DF2": {"copies_by_their_bonds": {"C to 1 Si": 4, "C to 1 Si (×3)": 2}, "it_rebuilds_the_face": "It moves atoms of the slab by up to about 0.9 Å."}, "known_errors": ["Against 9 binding energies of H, O and small molecules on Ru, Rh and Ir, derived from measurements, the mean absolute error was 0.33 eV (29% of the mean size) in rev-vdW-DF2, 0.49 (43%) in r²SCAN+rVV10, 0.33 (29%) in optB88-vdW and 0.29 (25%) in RPBE. In rev-vdW-DF2, all of them were too strong. RPBE's error is mostly that of NH₃ and two alkanes, which it binds too weakly or not at all. In rev-vdW-DF2, 7 differences between them of over 0.2 eV (0.61 on average) were 25% off, and 100% had the right sign. So rev-vdW-DF2 missed our pass mark (0.2 eV and 25%, with differences under 50% off and 85% right in sign). Trends between faces are barely tested. No measured case had a halogen, a precursor or a large ligand, or was on Mo or a compound.", "That check is of clean faces. Among spectators only two values were checked, water's binding among O on Ru and CO's barrier to burning among O on Rh (with 0.44 of a layer, against the measured 0.5), and the mean absolute error was 0.18 eV (20% of the mean size) in rev-vdW-DF2, 0.33 (37%) in r²SCAN+rVV10, 0.18 (21%) in optB88-vdW and 0.27 (30%) in RPBE. These are too few for a pass.", "A lower arrangement may exist. A fragment that is no step's reactant has seldom had such a start.", "Of 161 random states and tops on covered faces, a search twice as long from another seed found one lower by over 0.1 eV for 29 (18%), by 1.12 eV at most, and only a higher one for 25. It found one for 1 of the 2 that had none.", "In 14 random cases with no spin in the narrower cells, VASP's r²SCAN+rVV10 gave the saddles' heights over their two ends within 0.008 eV of this program's on average (1.0% of their mean size), and 0.04 eV at worst."], "search": "The learned potential PET-MAD relaxed 121 starts, and then 64 changes to the lowest. Some were set aside, as two spectators came within bonding distance (4 starts); one of the slab's atoms left its site (2 starts); a spectator broke up (1 start). Another learned potential relaxed the lowest again. DFT relaxed 3 of the proposed structures.", "reaction": "I(g) → I*", "its_energy_eV": {"covered": {"rev-vdW-DF2": -2.16, "r²SCAN+rVV10": -2.33, "optB88-vdW": -2.1, "RPBE": -1.24, "range": "1.09 eV, 56% of their mean size (0.23 eV without RPBE)", "signs": "agree"}, "clean": {"rev-vdW-DF2": -2.51, "r²SCAN+rVV10": -2.59, "optB88-vdW": -2.53, "RPBE": -2.07}}, "rise_from_the_clean_face_eV": {"rev-vdW-DF2": 0.36, "r²SCAN+rVV10": 0.26, "optB88-vdW": 0.43, "RPBE": 0.83, "range": "0.57 eV, 121% of their mean size (0.17 eV without RPBE)", "signs": "agree"}, "in_rev-vdW-DF2": {"bonded": "I to 1 Si", "bonded_on_the_clean_face": "I to 1 Si", "bonds_to_the_slab_Å": {"I1–Si(s)": [2.63]}, "bader_charge_e": -0.39, "work_function_eV": {"the_layer_alone": 3.99, "with_it": 4.28}, "to_the_nearest_spectators_Å": ["I1–H(l) 2.61", "I1–H(l) 2.75", "I1–H(l) 2.87"], "structure_Å": "I1 0.00 0.00 2.06; Si(s) 0.17 0.16 -0.56; H(l) -2.52 0.42 1.52; H(l) 2.09 -1.63 1.33; H(l) 1.34 2.45 1.37"}, "notes_on_the_results": {"doubts": ["I*, with the layer, moves an atom of the slab by about 1.09 Å, so it doesn't simply lie on the face as that was cut."]}, "run_times": ["a search for a fragment's layers with the learned potential PET-MAD (196 atoms): 9,263 s on 16 vCPUs (AMD EPYC).", "anneals by molecular dynamics, and relaxations with a learned potential, and not DFT (156 atoms): 119 s on one shared H100.", "relaxations with a learned potential, and not DFT, 2 runs (156 to 157 atoms): 1 to 3 s each on one shared H100.", "rev-vdW-DF2 relaxation of a slab in our DFT code, 8 runs (156 to 157 atoms): 159 to 577 s each on 16 vCPUs (AMD EPYC, Intel Xeon).", "rev-vdW-DF2 single point on a slab in our DFT code, with a search for lower electronic states, 3 runs (156 to 157 atoms): 41 to 478 s each on 16 vCPUs (AMD EPYC).", "a search for a fragment's poses with the learned potential PET-MAD (109 atoms): 81 s on 16 vCPUs (Intel Xeon).", "a search for a fragment's poses among spectators with the learned potential PET-MAD (157 atoms): 2,851 s on 16 vCPUs (Intel Xeon).", "r²SCAN+rVV10 single point on a slab in our DFT code, with a search for lower electronic states, 2 runs (156 to 157 atoms): 301 to 403 s each on 16 vCPUs (AMD EPYC).", "optB88-vdW single point on a slab in our DFT code, with a search for lower electronic states, 2 runs (156 to 157 atoms): 80 to 101 s each on 16 vCPUs (AMD EPYC).", "RPBE single point on a slab in our DFT code, with a search for lower electronic states, 2 runs (156 to 157 atoms): 72 to 98 s each on 16 vCPUs (AMD EPYC).", "rev-vdW-DF2 force constants of an adsorbate by finite differences in our DFT code (157 atoms): 115 s on 16 vCPUs (AMD EPYC)."]}